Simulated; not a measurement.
{"step": "CCHCH(O)CC* → CCCHO* + CHC*", "face": "Ru(10-15)", "about": "Part of a network of reactions for the thermal atomic layer deposition of Ru on itself. The slab was cut from the crystal at rev-vdW-DF2's lattice (a = 2.711, c = 4.276 Å), and is 7.2 Å thick, with its lowest 50% of atoms held. It has narrow (0001) terraces, between steps of both close-packed sorts. In rev-vdW-DF2's tests of this slab with Cl, CO and an adatom, a finer k-mesh than the energies' moved an energy of adsorption by up to 0.01 eV (0.6%), a wider cell (where the site was the same) by 0.01 eV (0.6%), and more held layers by 0.13 eV (7.0%), where the percentages are of those energies' mean size.", "method": "Plane-wave PAW DFT in our DFT code. rev-vdW-DF2 made the structures and vibrations, from starts that learned potentials proposed, and r²SCAN+rVV10, optB88-vdW and RPBE are single points on those structures. optB88-vdW is close kin to rev-vdW-DF2, so their agreement shows little, and RPBE has no dispersion, so it binds large fragments too weakly. A star marks what is adsorbed. Each fragment is alone in its cell on a clean face, where a film that grows is crowded and rough. Energies are electronic, with no zero-point energy unless they say so. The slab is Ru80, with its lowest 40 atoms held, in a cell of 1.35 nm² by 22.5 Å, with a dipole correction. Its k-mesh is 2×2 shifted for structures and 3×3 for energies, which are extrapolated from a Gaussian smearing of 0.2 eV. Each energy had a search for lower electronic states. rev-vdW-DF2's also tested for a magnet, and the other methods have spin only where it found one. Wavenumbers are with the slab held still, so by the reduced mass the stretch of a bond to one of its atoms is too low, by up to about half where that atom is much the lighter. Reactants and products are each at their lowest found, and apart, from runs that aren't among those timed here. Atoms count as bonded within 1.22 times the sum of their covalent radii plus 0.1 Å, and hollows of different stacking aren't told apart.", "search": "The learned potential PET-MAD began 18 scans and 40 guesses with the bonds half made, and refined the lowest, which it also tried at 24 other places. Another learned potential climbed from 32 copies of the lowest tops. DFT tried 4 of the lowest paths, and a lower one may exist. Moves between sites and conformers are taken to be faster than the step. One calculator jumped between all these structures, which is the likely cause of any warning on its trajectory's energy.", "known_errors": ["Against 15 barriers of small molecules on Ru, Rh, Ir and NiAl, derived from measurements (three are those of functionals that match molecular beams, one of them RPBE), the mean absolute error was 0.41 eV (46% of the mean size) in rev-vdW-DF2, 0.50 (55%) in r²SCAN+rVV10, 0.35 (39%) in optB88-vdW and 0.16 (18%) in RPBE. On average rev-vdW-DF2 put the 7 from the gas 0.56 eV (77%) too low, the 5 splittings on the surface 0.29 eV (31%) too low and the 3 recombinations 0.28 eV (22%) too high. In rev-vdW-DF2, 29 differences between them of over 0.2 eV (0.87 on average) were 58% off, and 86% had the right sign. So rev-vdW-DF2 missed our pass mark (0.2 eV and 25%, with differences under 50% off and 85% right in sign). RPBE met it. Trends between faces are barely tested. No measured case had a halogen, a precursor or a large ligand, or was on Mo or a silicide.", "A random 162 steps were searched again on PET-MAD alone, about three times as hard and from another seed. In rev-vdW-DF2 its top was over 0.1 eV lower (about 14% of a typical barrier) in 24, and that much higher in 11. Only 10 of the lower ones were converged saddles that lead to the products, and those were at most 0.5 eV lower.", "As a test of the program alone, VASP made r²SCAN+rVV10 single points on the same structures for 1099 steps of smaller fragments without spin. Its barriers differed from our DFT code's by a mean 0.004 eV (0.6% of their mean size), and by at most 0.03."], "outcome": "The top is a saddle that was converged on DFT's forces, with a negative curvature along its mode. DFT relaxations from its two sides gave the structures before and after it. Those could stop at 0.05 eV/Å, so either may be a shelf and no true minimum.", "top_above_the_reactants_eV": {"rev-vdW-DF2": 0.99, "r²SCAN+rVV10": 1.07, "optB88-vdW": 0.92, "RPBE": 0.8, "range": "0.27 eV, 29% of their mean size (0.15 eV without RPBE)"}, "reaction_energy_eV": {"rev-vdW-DF2": -0.69, "r²SCAN+rVV10": -0.75, "optB88-vdW": -0.69, "RPBE": -1.02, "range": "0.33 eV, 42% of their mean size (0.06 eV without RPBE)", "signs": "agree"}, "rates": {"about": "By transition-state theory, at kT/h over the highest in free energy of the top and the two sides, with no tunnelling, diffusion or count of equivalent paths. Where two fragments meet, a constant is per site, and is to be multiplied by both coverages. The adsorbate's atoms vibrate harmonically on a rigid slab, with imaginary modes and those under 50 cm⁻¹ raised to that, which understates the entropy of what is loosely bound.", "°C": [200, 300, 400], "forward": {"rev-vdW-DF2_zero_point_change_to_the_top_eV": -0.11, "rev-vdW-DF2_prefactor_over_the_top_at_300_°C_per_s": "3.7e+13", "log10_rate_constant_per_s": {"rev-vdW-DF2": [4.1, 5.8, 7.1], "r²SCAN+rVV10": [3.2, 5.1, 6.5], "optB88-vdW": [4.8, 6.4, 7.6], "RPBE": [6.0, 7.5, 8.5], "range": [2.8, 2.4, 2.0], "range_without_RPBE": [1.6, 1.3, 1.1]}}, "backward": {"rev-vdW-DF2_zero_point_change_to_the_top_eV": 0.0, "rev-vdW-DF2_prefactor_over_the_top_at_300_°C_per_s": "2.8e+12", "log10_rate_constant_per_s": {"rev-vdW-DF2": [-5.4, -2.3, -0.1], "r²SCAN+rVV10": [-7.0, -3.6, -1.2], "optB88-vdW": [-4.8, -1.8, 0.4], "RPBE": [-7.1, -3.6, -1.2], "range": [2.3, 1.8, 1.6], "range_without_RPBE": [2.2, 1.8, 1.6]}}}, "in_rev-vdW-DF2": {"apart": {"CCHCH(O)CC*": "C to 3 Ru (×2); C to 2 Ru; O to 2 Ru; C to 1 Ru", "CHC*": "C to 3 Ru; C to 2 Ru", "CCCHO*": "C to 3 Ru; C to 2 Ru; C to 1 Ru; O to 1 Ru"}, "along_the_path": {"before": {"eV_against_the_top_on_the_structures_mesh": -0.9, "parting_C3–C6_Å": 1.55, "bonded": "C to 3 Ru (×2); C to 2 Ru; O to 1 Ru; C to 1 Ru"}, "top": {"eV_against_the_top_on_the_structures_mesh": 0.0, "parting_C3–C6_Å": 2.27, "bonded": "C to 3 Ru (×2); C to 2 Ru; O to 1 Ru; C to 1 Ru"}, "after": {"eV_against_the_top_on_the_structures_mesh": -0.65, "parting_C3–C6_Å": 3.64, "bonded": "C to 3 Ru (×3); C to 2 Ru; O to 1 Ru"}}, "at_the_top": {"bonds_to_the_slab_Å": {"C1–Ru(s)": [2.02, 2.06, 2.12], "C2–Ru(s)": [2.05, 2.21], "O5–Ru(s)": [2.07], "C6–Ru(s)": [2.1], "C8–Ru(s)": [2.01, 2.03, 2.16]}, "own_bonds_Å": {"C1–C2": 1.41, "C2–C3": 1.45, "C3–H4": 1.1, "C3–O5": 1.31, "C6–H7": 1.09, "C6–C8": 1.36}, "bader_charge_e": -1.6, "bader_charges_e": {"C1": -0.44, "C2": -0.3, "C3": 0.71, "H4": 0.07, "O5": -1.06, "C6": -0.25, "H7": 0.1, "C8": -0.42}, "work_function_eV": {"clean": 4.87, "with_it": 4.72}, "d_band_centre_of_the_bonded_atoms_when_clean_eV": -1.45, "largest_move_of_a_slab_atom_Å": 0.21, "wavenumbers_cm-1": "377i 140 236 284 298 333 371 401 424 460 475 515 558 666 669 787 846 932 1175 1263 1310 1326 2963 3103", "structure_Å": "C1 0.00 0.00 0.06; C2 0.67 1.11 0.61; C3 0.36 2.14 1.59; H4 0.12 1.85 2.62; O5 0.86 3.35 1.47; C6 -1.90 2.26 1.32; H7 -2.05 2.87 2.20; C8 -2.41 1.09 0.85; Ru(s) 0.14 1.41 -1.51; Ru(s) 0.45 -1.35 -1.43; Ru(s) -1.91 -0.26 -0.56; Ru(s) 2.51 1.56 -0.18; Ru(s) 1.98 4.20 -0.06; Ru(s) -2.21 2.55 -0.73; Ru(s) -4.26 0.88 0.02"}}, "run_times": ["a search for a fragment's poses with the learned potential PET-MAD (88 atoms): 935 s on 16 vCPUs (Intel Xeon).", "a search for a step's saddles with the learned potential PET-MAD (88 atoms): 833 s on 16 vCPUs (AMD EPYC).", "rev-vdW-DF2 search for a saddle and its ends in our DFT code, with the learned potential PET-MAD choosing the steps, 2 runs (88 atoms): 1,005 to 1,565 s each on 16 vCPUs (AMD EPYC, Intel Xeon).", "rev-vdW-DF2 relaxation of a slab in our DFT code (80 atoms): 45 s on 16 vCPUs (AMD EPYC).", "rev-vdW-DF2 single point on a slab in our DFT code, with a search for lower electronic states, 3 runs (80 to 88 atoms): 29 to 412 s each on 16 vCPUs (AMD EPYC).", "r²SCAN+rVV10 single point on a slab in our DFT code, with a search for lower electronic states, 2 runs (80 to 88 atoms): 156 to 690 s each on 16 vCPUs (AMD EPYC, Intel Xeon).", "optB88-vdW single point on a slab in our DFT code, with a search for lower electronic states, 2 runs (80 to 88 atoms): 54 to 68 s each on 16 vCPUs (AMD EPYC).", "RPBE single point on a slab in our DFT code, with a search for lower electronic states, 2 runs (80 to 88 atoms): 37 to 85 s each on 16 vCPUs (AMD EPYC, Intel Xeon).", "searches for saddles and their ends with a learned potential, and not DFT (88 atoms): 22 s on one shared H100.", "rev-vdW-DF2 force constants of an adsorbate by finite differences in our DFT code, 2 runs (88 atoms): 537 to 610 s each on 16 vCPUs (AMD EPYC)."]}